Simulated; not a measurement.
{"formula": "BaAu6Ge4", "space_group": "P1", "property": "relaxed structure and formation energy", "method": {"name": "r²SCAN", "program": "dft", "known_error": "On alloys and other crystals with few anions or none in our tests, it missed measured formation enthalpies by 0.05 eV per atom and volumes by 1.5% on average. Its competing phases and elements may have used any of our builds. Put on one zero, their energies agreed within 0.13 meV per atom in nine of ten, but about one magnetic run in fifty ended in another state."}, "notes": ["A learned potential took the relaxation's first steps, and DFT finished it. No distortion of lower symmetry was looked for, except any that an order of spins or orbitals brings, so the crystal may be unstable against one.", "The values with spin–orbit coupling rest on a further run, with no atom moved. All the others leave it out.", "The hull is built from a list of measured and predicted phases of these elements, in the same method. Most of those were relaxed by a learned potential and then loosely by DFT, which in a few left the potential's cell as it was.", "In our tests the cohesive energies of 22 transition metals missed by 0.4 eV per atom on average, and a compound carries its elements' errors in proportion.", "The states at the Fermi level are averaged over about 0.1 eV.", "A label such as Au1 counts that element's sites, in the structure's order.", "The formation energy is relative to bcc Ba, fcc Au and diamond Ge.", "Our list of phases has no other structure of this formula, so none was compared."], "caution": "Some of these results are doubtful; see the notes after them.", "structure": {"cell": {"a": 6.513, "b": 6.4, "c": 6.967, "alpha": 77.09, "beta": 59.1, "gamma": 91.88}, "sites": [["Ba", "1a", 0, 0, 0], ["Au", "1a", 0.0994, 0.6134, 0.5258], ["Au", "1a", 0.14, 0.1262, 0.3851], ["Au", "1a", 0.467, 0.824, 0.0521], ["Au", "1a", 0.4531, 0.9337, 0.5042], ["Au", "1a", 0.3873, 0.5024, 0.7446], ["Au", "1a", 0.8317, 0.4853, 1.0134], ["Ge", "1a", 0.1007, 0.4872, 0.1912], ["Ge", "1a", 0.4683, 0.3483, 0.416], ["Ge", "1a", 0.5543, 0.2567, -0.055], ["Ge", "1a", 0.7494, 0.8423, 0.6333]], "relaxed_in": "r²SCAN", "before_relaxation": {"source": "a calculated one from the Alexandria database", "space_group": "P1", "cell": {"a": 6.631, "b": 6.686, "c": 6.703, "alpha": 70.19, "beta": 65.04, "gamma": 89.86}, "sites": [["Ba", "1a", 0, 0, 0], ["Au", "1a", 0.0546, 0.5691, 0.4631], ["Au", "1a", 0.1515, 0.1584, 0.4002], ["Au", "1a", 0.4652, 0.7907, 0.0245], ["Au", "1a", 0.5073, 0.9911, 0.5059], ["Au", "1a", 0.5506, 0.5308, 0.6678], ["Au", "1a", 0.8173, 0.4906, 0.9654], ["Ge", "1a", 0.1627, 0.4913, 0.0484], ["Ge", "1a", 0.4781, 0.4135, 0.3819], ["Ge", "1a", 0.5142, 0.1768, 0.0221], ["Ge", "1a", 0.8265, 0.8586, 0.6195]]}}, "values": {"formation_energy_eV_per_atom": -0.178, "energy_above_hull_meV_per_atom": 102, "cohesive_energy_eV_per_atom": 3.64, "band_gap_eV": 0.0, "states_at_fermi_level_per_eV_per_atom": 0.29, "unenhanced_sommerfeld_coefficient_mJ_per_K2_per_mol_of_atoms": 0.69, "density_g_per_cm3": 11.18, "volume_Å3_per_atom": 21.74, "magnetic_order": "none", "formation_energy_with_spin_orbit_eV_per_atom": -0.188, "band_gap_with_spin_orbit_eV": 0.0, "states_at_fermi_level_with_spin_orbit_per_eV_per_atom": 0.3, "dimensions_of_bonding": 3, "is_polar": true, "nearest_neighbours_Å": {"Au–Ge": 2.49, "Ba–Au": 3.33}, "neighbours": {"Ba": "9 Au at 3.33 to 3.77 Å and 6 Ge at 3.47 to 3.81 Å [1 more Ge at 3.94 Å]", "Au1": "3 Ge (1 at 2.62, 1 at 2.63 and 1 at 2.86 Å) and 5 Au at 2.80 to 3.17 Å", "Au2": "4 Ge at 2.50 to 2.76 Å, 4 Au (1 at 2.79 and 3 at 3.17 to 3.45 Å) and 2 Ba at 3.48 and 3.77 Å", "Au3": "3 Ge (1 at 2.50, 1 at 2.66 and 1 at 2.76 Å), 4 Au (1 at 2.85 and 3 at 3.22 to 3.33 Å) and 2 Ba at 3.42 and 3.44 Å", "Au4": "2 Ge at 2.55 and 2.57 Å, 3 Au (1 at 2.78, 1 at 2.79 and 1 at 2.95 Å) and 2 Ba at 3.33 and 3.40 Å [1 more Au at 3.33 Å]", "Au5": "4 Ge (2 at 2.51, 1 at 2.66 and 1 at 2.82 Å), 3 Au (1 at 2.78, 1 at 2.98 and 1 at 3.09 Å) and 1 Ba at 3.49 Å [1 more Au at 3.48 Å]", "Au6": "3 Ge (1 at 2.49, 1 at 2.58 and 1 at 2.61 Å), 3 Au (1 at 2.80, 1 at 3.09 and 1 at 3.22 Å) and 2 Ba at 3.33 and 3.40 Å [1 more Ge at 3.37 Å]", "Ge1": "5 Au at 2.50 to 2.76 Å, 1 Ge at 3.17 Å and 1 Ba at 3.47 Å [1 more Ba at 3.81 Å]", "Ge2": "5 Au at 2.49 to 2.86 Å, 3 Ge (1 at 3.23, 1 at 3.51 and 1 at 3.57 Å) and 1 Ba at 3.69 Å [1 more Au at 3.50 Å]", "Ge3": "4 Au at 2.51 to 2.76 Å, 4 Ge (2 at 3.17 to 3.23 and 2 at 3.65 to 3.69 Å) and 2 Ba at 3.53 and 3.71 Å [2 more Au at 3.49 to 3.68 Å]", "Ge4": "5 Au at 2.50 to 2.82 Å, 2 Ge at 3.65 and 3.69 Å and 1 Ba at 3.70 Å [1 more Au at 3.37 Å]"}, "lowest_mixture_of_other_formulas": [{"formula": "BaAu5Ge2", "space_group": "Pnma", "share_of_atoms": 0.727, "formation_energy_eV_per_atom": -0.386, "structure_is_from": "the Materials Project"}, {"formula": "Ge", "share_of_atoms": 0.182}, {"formula": "Au", "share_of_atoms": 0.091}], "energy_above_that_mixture_meV_per_atom": 102}, "notes_on_the_results": {"notes": ["The crystal's relaxation moved far from the starting structure.", "No lower state came from starting with parallel spins."]}, "run_times": {"relaxation_and_ground_state": ["The learned potential PET-MAD, first guess at the structure, which DFT may not use (11 atoms): 10 s on 4 vCPUs (Intel Xeon).", "r²SCAN single point (11 atoms, 48 k-points, spin-polarised): 70 s on 4 vCPUs (Intel Xeon).", "r²SCAN single point, 4 runs (11 atoms): from 19 s (150 k-points, light settings) to 49 s (150 k-points, spin-polarised, light settings) on 16 vCPUs (Intel Xeon), summing to 2.5 min.", "r²SCAN relaxation, 2 runs (11 atoms, 180 k-points): 37 s (6 steps) and 1.7 min (18 steps) on 16 vCPUs (AMD EPYC).", "r²SCAN single point with band energies (11 atoms, 210 k-points, bands at 484 k-points): 42 s on 16 vCPUs (AMD EPYC).", "r²SCAN single point with density of states (11 atoms, 100 k-points, 800-point k-mesh for the density of states): 16 s on 16 vCPUs (AMD EPYC).", "r²SCAN+SOC single point with density of states (11 atoms, 100 k-points, 800-point k-mesh for the density of states): 3.2 min on 16 vCPUs (Intel Xeon).", "Together these used 2.5 vCPU-hours."]}}